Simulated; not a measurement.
{"formula": "Sr3AgSn2", "space_group": "Pnma", "property": "plasma frequency and Fermi velocity", "method": {"name": "r²SCAN", "program": "The DFT code and BoltzTraP2 26.3.1", "known_error": "In our tests on 28 metals, its plasma frequencies missed the measured ones by 13% in the median and were mostly too high, most of all in the magnets Fe and FeSn, at 1.7 and 2.6 times the measured."}, "notes": ["BoltzTraP2 interpolated the bands from 12818 irreducible k-points. The sums over the Fermi surface are at 300 K, without spin–orbit coupling. The plasma frequency is Drude's, unscreened. All electrons are taken to have one mean free path λ, which isn't calculated. Correlations that make electrons heavier are left out."], "values": {"plasma_frequency_eV": 1.96, "rms_fermi_velocity_1e5_m_per_s": 2.49, "resistivity_times_mean_free_path_1e-16_ohm_m2": 37.9, "lowest_plasma_frequency_eV": 1.0, "highest_plasma_frequency_eV": 3.03, "resistivity_times_mean_free_path_along_best_axis_1e-16_ohm_m2": 18.6, "resistivity_times_mean_free_path_along_worst_axis_1e-16_ohm_m2": 87.2}, "structure": {"cell": {"a": 13.33, "b": 4.704, "c": 13.171}, "sites": [["Sr", "4c", 0.0511, 0.25, 0.1239], ["Sr", "4c", 0.2148, 0.25, 0.8009], ["Sr", "4c", 0.3816, 0.25, 0.055], ["Ag", "4c", 0.1275, 0.25, 0.3728], ["Sn", "4c", 0.3047, 0.25, 0.494], ["Sn", "4c", 0.4789, 0.25, 0.812]], "relaxed_in": "r²SCAN", "starting_structure": "a calculated one from the Alexandria database"}, "ground_state": {"method": "r²SCAN", "program": "dft", "energy_above_hull_meV_per_atom": 37, "magnetic_order": "none"}, "notes_on_the_results": {"notes": ["The plasma frequency is 3.03 eV along b, 1.15 along c and 1.00 along a, with a root mean square of 1.96. On their own k-mesh, these sums have 0.81 states per eV and atom at the Fermi level.", "The resistivity times λ is 18.6 × 10⁻¹⁶ Ω m² along b, 72.2 along c and 87.2 along a, with a harmonic mean of 37.9."]}, "run_times": {"this_property": ["r²SCAN single point with band energies, 36 runs (24 atoms, 81 k-points): from 19 s (bands at 24 k-points) to 7.3 min (bands at 884 k-points) on 16 vCPUs, summing to 85 min.", "BoltzTraP2, band interpolation and Boltzmann transport, 6 runs (24 atoms, 14 bands): from 2 s (24 irreducible k-points) to 29 s (2,260 irreducible k-points) on 4 vCPUs (Intel Xeon), summing to 45 s.", "BoltzTraP2, band interpolation and Boltzmann transport, 2 runs (24 atoms, 14 bands): 1.9 min (6,188 irreducible k-points) and 11 min (12,818 irreducible k-points) on 32 vCPUs (AMD EPYC).", "Together these used 29 vCPU-hours."]}}